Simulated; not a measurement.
{"formula": "HoSeF", "space_group": "Pnma", "property": "lattice thermal conductivity", "of": {"temperature_K": 600}, "method": {"name": "the phonons' Boltzmann equation with three-phonon, four-phonon and isotope scattering, and wave-like tunnelling between branches, on forces from r²SCAN", "program": "Our DFT code, phono3py 4.13 and FourPhonon 1.3, with our own scripts for the force constants", "known_error": "In our test of r²SCAN near 300 K on 7 crystals with such strongly damped phonons, it was typically a factor of 1.4 from the measured value, and mostly too low."}, "notes": ["The crystal is taken as perfectly ordered, and any mixing of its elements on one kind of site, as in a solid solution, would usually lower the conductivity, and greatly if their masses differ widely.", "The conductivity is a mean over directions, for the perfect lattice as it is at 0 K, whether or not that survives to this temperature.", "The force constants were fitted to the forces in 118 randomly displaced supercells, with Born charges found by perturbation theory in our DFT code with r²SCAN.", "The strongest bonds set the cubic forces' share, which says little of a loosely held atom.", "The carriers' medians are weighted by the heat that each mode carries, and that of the free path needn't be the product of the other two. These medians follow whichever modes still carry the heat, so more scattering can raise them.", "The carriers' speed along a direction is only its part that way, and the figures that name no direction are of the mean.", "Branches are counted from the lowest at each wavevector.", "The phonons' mesh has 675 wavevectors, and a listed mode's share of the heat is that of all its equivalent wavevectors together. The modes nearest Γ also stand for the longer waves that the mesh misses, so their shares, and those of the lowest frequencies, depend on the mesh. The four-phonon rates are sampled at random, so the lifetime and share of a mode that is scattered mostly that way can be far off.", "Tunnelling between branches is in the conductivity, and is left out of the shares of the heat and of the medians.", "The 4f levels of Ho, which scatter phonons and hold heat in a real crystal, are left out.", "Wavevectors q are in the reciprocal axes of the conventional cell.", "Our tests of these vibrations against measurement had no crystal with a partly filled 4f shell in the core.", "The remaining notes are on the crystal's structure and ground state.", "Ho is calculated as trivalent, with its 4f electrons held in the core, so their moment and levels are left out. Its PAW file is pslibrary's, regenerated with an added f projector that was set by agreement with VASP.", "The gap in r²SCAN is usually too narrow, but the 4f levels that are left out, above all Pr's and Tb's, can really lie inside a wide gap, and make the real one narrower still."], "caution": "Some of these results are doubtful; see the notes after them.", "values": {"conductivity_W_per_m_K": 2.1, "conductivity_by_axis_W_per_m_K": {"a": 1.5, "b": 3.0, "c": 1.7}, "isotopically_pure_conductivity_W_per_m_K": 2.1, "conductivity_in_100_nm_grains_W_per_m_K": 1.7, "conductivity_by_axis_within_one_100_nm_grain_W_per_m_K": {"a": 1.2, "b": 2.6, "c": 1.4}, "frequency_below_which_heat_is_carried_in_100_nm_grains_cm-1": {"50%": 52, "90%": 141}, "percent_of_heat_by_the_lowest_three_branches_in_100_nm_grains": 55, "lattice_thermal_diffusivity_mm2_per_s": 1.1, "isochoric_heat_capacity_MJ_per_m3_K": 1.93, "heat_carriers": {"median_free_path_nm": 12, "median_speed_km_per_s": 2.0, "median_lifetime_ps": 5.7, "percent_of_heat_capacity_that_carries_half_the_heat": 1.8}, "heat_carriers_along_the_best_direction": {"median_speed_km_per_s": 1.7, "median_lifetime_ps": 4.4, "percent_of_heat_capacity_that_carries_half_the_heat": 2.0}, "heat_carriers_along_the_worst_direction": {"median_speed_km_per_s": 1.4, "median_lifetime_ps": 7.7, "percent_of_heat_capacity_that_carries_half_the_heat": 0.52}, "frequency_below_which_heat_is_carried_cm-1": {"50%": 45, "90%": 128}, "percent_of_heat_by_frequency_cm-1": {"0 to 20": 15, "20 to 40": 29, "40 to 60": 24, "60 to 80": 12, "80 to 100": 6, "100 to 120": 4, "120 to 140": 3, "140 to 160": 2, "160 to 180": 1, "180 to 200": 1, "over 200": 4}, "percent_of_heat_by_branch": {"1": 27, "2": 21, "3": 14, "4": 10, "5": 7, "6": 3, "7 to 36": 18}, "modes_that_carry_the_most_heat": [{"branch": 1, "at": "q = (0, 1/15, 0)", "equivalent_wavevectors": 2, "frequency_cm-1": 10, "speed_km_per_s": 1.8, "lifetime_ps": 140, "percent_of_heat": 2.0}, {"branch": 3, "at": "q = (0, 0, 1/9)", "equivalent_wavevectors": 2, "frequency_cm-1": 24, "speed_km_per_s": 4.0, "lifetime_ps": 23, "percent_of_heat": 1.8}, {"branch": 1, "at": "q = (1/5, 0, 0)", "equivalent_wavevectors": 2, "frequency_cm-1": 12, "speed_km_per_s": 1.6, "lifetime_ps": 100, "percent_of_heat": 1.6}, {"branch": 2, "at": "q = (0, 1/15, 1/9)", "equivalent_wavevectors": 4, "frequency_cm-1": 20, "speed_km_per_s": 2.4, "lifetime_ps": 32, "percent_of_heat": 1.5}, {"branch": 2, "at": "q = (1/5, 1/15, 1/9)", "equivalent_wavevectors": 8, "frequency_cm-1": 27, "speed_km_per_s": 2.7, "lifetime_ps": 14, "percent_of_heat": 1.5}, {"branch": 1, "at": "q = (1/5, 1/15, 1/9)", "equivalent_wavevectors": 8, "frequency_cm-1": 18, "speed_km_per_s": 1.9, "lifetime_ps": 27, "percent_of_heat": 1.5}, {"branch": 4, "at": "q = (1/5, 0, 1/9)", "equivalent_wavevectors": 4, "frequency_cm-1": 39, "speed_km_per_s": 4.2, "lifetime_ps": 8.9, "percent_of_heat": 1.4}, {"branch": 1, "at": "q = (0, 1/15, 1/9)", "equivalent_wavevectors": 4, "frequency_cm-1": 17, "speed_km_per_s": 2.1, "lifetime_ps": 38, "percent_of_heat": 1.4}], "heat_capacity_weighted_anharmonic_linewidth_percent_of_frequency": 6.9, "that_linewidth_without_four_phonon_scattering_percent": 3.6, "cubic_forces_at_classical_thermal_displacements_percent_of_harmonic": 25, "four_phonon_percent_of_heat_carrying_phonons_scattering": 22, "tunnelling_percent_of_conductivity": 12}, "structure": {"cell": {"a": 9.878, "b": 4.067, "c": 6.273}, "sites": [["Ho", "4c", 0.0781, 0.25, 0.2326], ["Se", "4c", 0.3339, 0.25, 0.0343], ["F", "4c", 0.4673, 0.25, 0.5913]], "relaxed_in": "r²SCAN", "starting_structure": "a calculated one from the Materials Project"}, "ground_state": {"method": "r²SCAN", "program": "our DFT code", "energy_above_hull_meV_per_atom": 0, "magnetic_order_without_4f_moments": "none"}, "notes_on_the_results": {"notes": ["The conductivity would be 38% higher without four-phonon scattering, and 1% lower in the relaxation-time approximation.", "Our own correction for the longest sound waves, which phono3py's mesh samples poorly, gives 9% of the conductivity.", "The grains' walls are taken to scatter every phonon. The conductivity in grains includes 0.24 W/(m K) of tunnelling, which was calculated again with the walls' scattering added to the modes' widths. The values by axis within one grain include tunnelling.", "Tunnelling isn't calculated again for the mean values without four-phonon scattering and with one isotope of each element, but is held at 0.24 W/(m K).", "By the fitted force constants, the lowest optical mode at Γ is 36 cm⁻¹, moving the atoms mostly along b, with 74% of its kinetic energy on Ho and 19% on Se; and the lowest mode of the waves that double the cell, at q = (1/2, 0, 0), is 26 cm⁻¹, moving the atoms mostly along b, with 68% of its kinetic energy on Ho and 25% on Se. Under 40 cm⁻¹ the fit can be off by tens of cm⁻¹, and can hide a weak instability. A mode can be low because its atoms are heavy, so these shares needn't show which atom is held most loosely.", "At 600 K its phonons are strongly damped. Heat then also shifts their frequencies, which is left out, and can change the value by a third or more.", "A separate calculation of its harmonic spectrum, by frozen waves, found no imaginary mode at its own wavevectors.", "The remaining notes are on the crystal's structure and ground state.", "Learned potentials relaxed some other structures of this formula and put them higher, and DFT didn't calculate them, so one may still be lower."]}, "run_times": {"this_property": ["Drawing of randomly displaced supercells: 2 s on 4 vCPUs (AMD EPYC).", "Our DFT code, r²SCAN single point, 48 runs: from 8 s (60 atoms, 4 k-points) to 23 s (48 atoms, 2×2×2 k-mesh) on 16 vCPUs (AMD EPYC), summing to 11 min.", "Our DFT code, r²SCAN single point, 74 runs: from 15 s (36 atoms, 4 k-points) to 41 s (60 atoms, 3 k-points) on 4 vCPUs (AMD EPYC), summing to 35 min.", "Our DFT code, r²SCAN DFPT permittivity and Born charges with their ground state (12 atoms, 36 k-points, 384-point k-mesh for the field's response in a reduced basis): 1.9 min on 16 vCPUs (AMD EPYC).", "phono3py and FourPhonon, phonon Boltzmann transport with three-phonon scattering and randomly sampled four-phonon processes, after a fit of force constants to given forces (12 atoms, 675 three-phonon q-points): 3.6 min on 16 vCPUs (AMD EPYC).", "Together these used 6.8 vCPU-hours."]}}